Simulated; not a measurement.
{"formula": "K2GeF8", "space_group": "C2/m", "property": "effective masses", "method": {"name": "r²SCAN without spin–orbit coupling or phonons, as the bare bands' conductivity masses, averaged over each edge's carriers at 300 K", "program": "The DFT code and BoltzTraP2 26.3.1"}, "notes": ["A carrier's mass is the harmonic mean over directions.", "The distance to the next band is the least at one k-point, among the states within 0.1 eV of the edge.", "A density-of-states mass gives the effective density of states at 300 K, and can lie under the conductivity mass where a band isn't parabolic.", "Values are capped at 50 mₑ. A heavier mass is only rough, and the interpolation's noise can make it far too light.", "Coordinates of k are in the reciprocal axes of the conventional cell.", "The remaining notes are on the crystal's structure and ground state.", "The gap of a halide in r²SCAN is typically 25 to 35% too narrow, by our tests."], "caution": "Some of these results are doubtful; see the notes after them.", "structure": {"cell": {"a": 10.437, "b": 5.782, "c": 6.469, "beta": 118.93}, "sites": [["K", "4i", 0.2542, 0, 0.7512], ["Ge", "2a", 0, 0, 0], ["F", "4i", 0.1633, 0, 0.2893], ["F", "4i", 0.4233, 0, 0.4549], ["F", "8j", 0.0792, 0.2188, 0.8998]], "relaxed_in": "r²SCAN", "starting_structure": "a calculated one from the Alexandria database"}, "values": {"electron_mass_mₑ": "over 50", "electron_masses_by_direction_mₑ": {"normal to the bc plane": "over 50", "along b": "over 50", "along c": "over 50"}, "electron_density_of_states_mass_mₑ": 45, "effective_density_of_conduction_states_at_300_K_per_cm3": 7.5e+21, "conduction_bottom_at": "near k = (0.54, 0, −0.03)", "distance_to_the_next_conduction_band_eV": 3.73, "hole_mass_mₑ": 11, "hole_masses_by_direction_mₑ": {"along b": 6.5, "at 7° from a": 9.4, "at 7° from the normal to the ab plane": "over 50"}, "hole_density_of_states_mass_mₑ": 12, "effective_density_of_valence_states_at_300_K_per_cm3": 1.1e+21, "valence_top_at": "zone-boundary point k = (1, 0, 0)", "distance_to_the_next_valence_band_eV": 0.01}, "ground_state": {"method": "r²SCAN", "program": "dft", "energy_above_hull_meV_per_atom": 20, "magnetic_order": "none"}, "notes_on_the_results": {"notes": ["The conduction band comes within 0.02 eV of its bottom at the zone-boundary point k = (1, 0, 0) too.", "Electrons, whose edge lies at a point near k = (0.54, 0, −0.03): 340 mₑ normal to the bc plane, 740 along b and 1800 along c, with a harmonic mean of 620. Their band comes within 0.02 eV of that edge at the zone-boundary point k = (1, 0, 0), where the gap counts as direct. Their density-of-states mass, with all bands and valleys, is 44.9 mₑ. At the edge's own wavevector, the next band lies 4.36 eV higher. Among the states within 0.1 eV of the edge, that vertical distance falls to about 3.73 eV.", "Holes, whose edge lies at the zone-boundary point k = (1, 0, 0): 6.48 mₑ along b, 9.41 at 7° from a and 87 at 7° from the normal to the ab plane, with a harmonic mean of 11.0. Their density-of-states mass, with all bands and valleys, is 12.3 mₑ. At the edge's own wavevector, the next band lies 0.06 eV lower. Among the states within 0.1 eV of the edge, that vertical distance falls to about 0.01 eV."], "on_the_method": {"known_error": "We have no test on bands as narrow as its electrons' and holes', whose masses depend strongly on the functional, and whose real carriers often hop as small polarons."}}, "run_times": {"this_property": ["r²SCAN single point with band energies, 2 runs (11 atoms, 60 k-points): 8 s (bands at 1 k-point) and 22 s (bands at 88 k-points) on 4 vCPUs (Intel Xeon).", "r²SCAN single point with band energies, 3 runs (11 atoms, 60 k-points): from 6 s (bands at 187 k-points) to 8 s (bands at 320 k-points) on 16 vCPUs (AMD EPYC), summing to 22 s.", "BoltzTraP2, band interpolation and Boltzmann transport (11 atoms, 4 bands, 239 irreducible k-points): 5 s on 4 vCPUs (Intel Xeon).", "Together these used 8.2 vCPU-minutes."]}}